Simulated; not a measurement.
{"formula": "CaMnF4", "space_group": "C2/c", "property": "magnetic ground state among collinear orders", "method": {"name": "r²SCAN+U (U = 1.7 eV on Mn)", "program": "dft", "known_error": "On oxides and halides with a U in our tests, it told rightly whether a magnet has a net moment or is an antiferromagnet in 158 of 184, missed measured ordered moments by 0.3 μB on average, and gave an order to 10 of 11 that really have none. Its competing phases and elements may have used any of our builds. Put on one zero, their energies agreed within 0.13 meV per atom in nine of ten, but about one magnetic run in fifty ended in another state."}, "notes": ["The moments are spins alone, and a site's is that within a sphere whose radius is about 0.4 of its atom's shortest bond.", "A label such as F1 counts that element's sites, in the structure's order.", "In our tests on five chlorides and bromides, the gap in r²SCAN with a U was up to 1.5 eV too narrow. We have tested no fluoride, whose gap may be several eV too narrow."], "caution": "Some of these results are doubtful; see the notes after them.", "values": {"magnetic_order": "ferromagnetic", "kind_of_order_is_decided_in_this_method": false, "net_moment_μB_per_formula_unit": 5.0, "magnetisation_T": 0.74, "site_moments_μB": {"Mn": 4.2, "F1": 0.03, "F2": 0.04}, "list_of_orders": [{"order": "spins opposed in none of the Mn–Mn pairs at 3.45 Å, all at 4.24 Å and all at 6.55 Å", "energy_meV_per_magnetic_atom": -0.2}, {"order": "spins opposed in none of the Mn–Mn pairs at 3.45 Å, half at 4.24 Å and half at 6.55 Å", "energy_meV_per_magnetic_atom": -0.2}, {"order": "parallel spins", "energy_meV_per_magnetic_atom": 0}, {"order": "spins opposed in half of the Mn–Mn pairs at 3.45 Å, half at 4.24 Å and none at 6.55 Å", "energy_meV_per_magnetic_atom": 0.5}, {"order": "spins opposed in all of the Mn–Mn pairs at 3.45 Å, all at 4.24 Å and none at 6.55 Å", "energy_meV_per_magnetic_atom": 1.5}]}, "structure": {"cell": {"a": 7.224, "b": 10.935, "c": 5.306, "beta": 131.58}, "sites": [["Ca", "4e", 0, 0.1327, 0.25], ["Mn", "4e", 0, 0.6009, 0.25], ["F", "8f", 0.1707, 0.2797, 0.663], ["F", "8f", 0.2491, 0.4773, 0.2431]], "relaxed_in": "r²SCAN+U (U = 1.7 eV on Mn)", "starting_structure": "a calculated one from the Alexandria database"}, "ground_state": {"method": "r²SCAN+U", "program": "dft", "energy_above_hull_meV_per_atom": 12}, "notes_on_the_results": {"notes": ["By their coarse meshes of k-points, the list's energies can be several meV off.", "The magnetic order is undecided, since the lowest states are too close to rank with confidence. One of them has opposed spins and no net moment, and the values are for another.", "No state is clearly lower than this one, of those found from 11 collinear starts. The list's distances and energies, per Mn, are from rougher runs with fewer k-points, on the structure relaxed from parallel spins. With the full k-points, and relaxed only where that promised a gain, the best other state lies 0.2 meV per Mn lower. That is so slight that parallel spins are shown by convention. The gap depends on the order: in r²SCAN+U and on the same k-points, another state, with opposed spins and no net moment, has a gap that is 0.38 eV wider. In the rougher runs, an opposed order at +1.5 meV per Mn has a gap in r²SCAN+U that is 0.47 eV wider than parallel spins'. The list leaves out further states, from +0.6 up."]}}